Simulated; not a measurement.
{"formula": "Y3Ag4Si4", "space_group": "Immm", "property": "optical response and colour of a metal", "method": {"name": "r²SCAN", "program": "dft", "known_error": "In our tests on 21 metals, its reflectance near 633 nm missed the measured one by 4 percentage points in the median, but by 19 to 28 in copper, TiN and AuAl₂, and in an earlier test by 38 in VN."}, "notes": ["The spectrum is that of independent particles, without local fields or spin–orbit coupling. The free electrons' damping isn't calculated, but taken as 0.1 eV. The transitions between bands are smeared by 0.1 eV, and their lifetimes, which would smooth peaks and dips, are left out.", "A reflectance is a flat surface's at normal incidence, and the colour is that of its mirror reflection in daylight. They and ε are means over polarisations. The film is free-standing and has that mean ε, and the sunlight is AM1.5G. The sphere is far smaller than the wavelength, and a value for a range is a mean over photon energy. The dip is the lowest clear local minimum from 390 to 750 nm, and its place is only rough.", "r²SCAN puts the filled d bands of Ag too high, so any transitions from them begin too low, in a true metal by some tenths of an eV.", "The lowest plasmon is taken as the first energy at which ε₁ rises through zero with an ε₂ under 2, or under 5 if that zero is sharp. The strongest peak of energy loss can lie far higher. Over 8 eV ε₁ often grazes zero, so the plasmon can be many eV wide, and another zero could have counted. Its energy hasn't been tested against measurement."], "values": {"unscreened_plasma_energy_of_free_electrons_eV": 3.41, "least_unscreened_plasma_energy_over_polarisations_eV": 2.45, "polarisation_of_plasmon_and_onset": "along a", "lowest_plasmon_eV": 13.9, "interband_onset_eV": null, "reflectance_percent": {"450 nm": 39, "550 nm": 41, "633 nm": 46, "650 nm": 47}, "permittivity_at_633_nm": {"ε1": 0.48, "ε2": 12}, "dip_in_reflectance": {"wavelength_nm": 480, "reflectance_percent": 37}, "interband_ε2": {"0.5 eV": 45, "0.75 eV": 36, "1 eV": 29, "1.25 eV": 25, "1.5 eV": 17, "2 eV": 11, "3 eV": 11, "5 eV": 9.3}, "colour_CIELAB": {"L*": 70, "a*": 4, "b*": 3, "C*": 5}, "sunlight_absorbed_by_an_opaque_piece_percent": 49, "daylight_through_a_10_nm_film_percent": 39, "width_of_hyperbolic_range_eV": 0.0, "absorption_of_a_small_sphere_in_water_um2_per_um3": {"400 to 700 nm": 17, "700 to 1350 nm": 7.3}, "mean_interband_ε2_from_800_to_2500_nm": 30}, "structure": {"cell": {"a": 4.055, "b": 4.2, "c": 25.613}, "sites": [["Y", "2a", 0, 0, 0], ["Y", "4j", 0.5, 0, 0.3526], ["Ag", "4i", 0, 0, 0.2516], ["Ag", "4j", 0.5, 0, 0.0935], ["Si", "4i", 0, 0, 0.4545], ["Si", "4j", 0.5, 0, 0.1881]], "relaxed_in": "r²SCAN", "starting_structure": "a calculated one from the Alexandria database"}, "ground_state": {"method": "r²SCAN", "program": "dft", "energy_above_hull_meV_per_atom": 45, "magnetic_order": "none"}, "notes_on_the_results": {"notes": ["The free electrons' plasma energy is 3.41 eV (3.9 along a, 3.7 along b and 2.5 along c). The plasmon is given for light polarised along a, where the crystal conducts best. That polarisation's ε₁ first rises through zero at 1.05 eV, but with an ε₂ of 14 that is too damped to count as a plasmon. The lowest zero that is sharp, or has little loss, is the plasmon at 13.90 eV.", "Up to 8 eV, the mean ε₂ of the transitions between bands has a local peak of 12 at 3.4 eV. For light polarised along a, the ε₂ of the transitions between bands is already over 1 at 0.3 eV, the lowest energy that is looked at, so no onset is given. A clear window, in which it stays under 1 just above the plasmon, is looked for only where the plasmon lies under 5 eV.", "At 633 nm, by axis, ε is 0.70 + 10i along a, 4.9 + 13i along b and −4.2 + 12i along c. Depending on the polarisation, it reflects 41% along a, 42% along b and 54% along c, a contrast of 13 points.", "The absorption of a small sphere of it in water has no strong, clear peak between 0.5 and 5 eV, but rises to 54 μm² per μm³ by 5 eV. The sphere's plasmon needs ε₁ near −3.5 and a small ε₂.", "From 1.06 eV to 2.34 eV, ε₁ is negative for one polarisation and positive for another, and that is the widest of several such stretches. But to count as hyperbolic it has to be larger in size than ε₂ in both, and no such range is 0.05 eV wide. Within that stretch it comes nearest at 1.84 eV, where ε is −0.56 + 12i along a, 4.4 + 12i along b and −5.1 + 14i along c.", "The remaining notes are on the crystal's structure and ground state.", "Another structure of this formula, one built by analogy with a form of Y₃Cu₄Si₄, in space group Immm too but with its atoms arranged differently, lies 40 meV per atom below the crystal."]}, "run_times": {"this_property": ["r²SCAN single point with independent-particle optics (11 atoms, 288 k-points, 143 bands, k·p interpolation between the k-points): 3.6 min on 4 vCPUs (Intel Xeon)."]}}